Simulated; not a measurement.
{"formula": "MoTeS", "space_group": "P6_3mc", "property": "refractive index and optical absorption", "method": {"name": "r²SCAN+rVV10 by independent particles, moved to HSE06's gap, without excitons, local fields, phonons or spin–orbit coupling", "program": "dft", "known_error": "In our tests on 54 crystals with direct gaps over 1.2 eV, it missed the refractive index measured below the gap by 3% on average, while Abbe numbers were about a quarter too high, and absorption near the edge was often only half the measured."}, "notes": ["Local fields would lower the index and the absorption most for light polarised perpendicular to its layers. In our tests on four layered semiconductors, that index less the one within the layers was 0.2 to 0.6 too high, so a large birefringence may be half the real one, and a small one many times too small or of the wrong sign. If p, d or f levels of Te form a band edge, spin–orbit coupling mixes them, which can shrink the spread between polarisations.", "The remaining notes are on the crystal's structure and ground state.", "Without spin–orbit coupling, a narrow gap in r²SCAN+rVV10 of a compound of Sb, Te, Hg or Tl can be too wide as well as too narrow."], "caution": "Some of these results are doubtful; see the notes after them.", "values": {"refractive_index_at_long_wavelengths": 3.79, "electronic_permittivity": 14.4, "refractive_index_at_589_nm": 5.0, "refractive_index_at_589_nm_by_polarisation": {"across c": 5.49, "along c": 3.89}, "birefringence_at_long_wavelengths": 0.84, "birefringence_at_589_nm": 1.594, "abbe_number": null, "onset_of_direct_absorption_at_1_per_μm_eV": 1.79, "onset_above_band_gap_eV": 0.85, "onset_of_direct_absorption_at_10_per_μm_eV": 1.89, "direct_absorption_at_589_nm_per_μm": 25, "efficiency_of_an_ideal_solar_cell_0.5_μm_thick_by_direct_absorption_percent": 11.4}, "structure": {"cell": {"a": 3.352, "c": 13.166}, "sites": [["Mo", "2b", "1/3", "2/3", 0], ["Te", "2b", "1/3", "2/3", 0.3559], ["S", "2b", "1/3", "2/3", 0.6113]], "relaxed_in": "r²SCAN+rVV10", "starting_structure": "a calculated one from the Open Quantum Materials Database"}, "ground_state": {"method": "r²SCAN+rVV10", "program": "dft", "energy_above_hull_meV_per_atom": 55, "magnetic_order": "none"}, "notes_on_the_results": {"notes": ["Every transition is moved up by 0.33 eV, which makes the least direct gap 1.79 eV, as in HSE06. The band gap in HSE06 is 0.94 eV, and without phonons nothing is absorbed between the two.", "The transition across r²SCAN+rVV10's least direct gap, at K, is allowed: its Kane energy 2|p|²/m is 1.68 eV, as a mean over polarisations (2.5 across c and 0.00 along c). That is summed over the 2 transitions within about 0.03 eV of the lowest. Another strong transition lies only 0.13 eV higher, and isn't counted.", "Some polarisation reaches 1 per μm at 1.79 eV, and at 1.98 eV all of them do, a spread of 0.19 eV. By axis, it is first reached at 1.79 eV across c and 1.98 eV along c.", "Up to 9 eV, the mean ε₂, smoothed by 0.1 eV, has peaks of 21 at 3.1 eV, 19 at 4.0 eV and 16 at 5.2 eV.", "Light of 589 nm lies above the direct gap, so the index there is the real part of a complex one, which we haven't tested and which can change fast with the wavelength. The mean index doesn't rise from 656 nm to 486, where it is 5.14 and 4.45, so it has no Abbe number.", "Sunlight (AM1.5G) offers 51.5 mA/cm² above the band gap of 0.94 eV, of which a film 500 nm thick on a mirror, with no reflection at its front, absorbs 19.8 by direct transitions. With only the radiative loss of a perfect absorber with that gap, a film's efficiency would be 11.4%. With so indirect a gap a real film also absorbs with a phonon's help, as silicon does, and could be far more efficient.", "Spin–orbit coupling, which is left out, narrows the least direct gap by 0.13 eV, and may move the onsets by as much.", "The onsets share the error of HSE06's gap. In our tests on 27 semiconductors to which it gave under 1 eV, HSE06 missed the measured gap by 0.2 eV on average."]}, "run_times": {"this_property": ["HSE06 single point with band energies (6 atoms, 128 k-points, bands at 3 k-points): 23 s on 16 vCPUs (AMD EPYC).", "HSE06 single point (6 atoms, 128 k-points): 14 s on 16 vCPUs (AMD EPYC).", "r²SCAN+rVV10 single point with independent-particle optics (6 atoms, 363 k-points, 71 bands, k·p interpolation between the k-points): 34 s on 4 vCPUs (AMD EPYC).", "r²SCAN+rVV10 single point with independent-particle optics (6 atoms, 363 k-points, 1 k-point for the optics, 20 empty bands): 14 s on 4 vCPUs (AMD EPYC).", "Together these used 13 vCPU-minutes."]}}